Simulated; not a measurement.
{"formula": "Cs2Pb2Se3", "space_group": "C2/c", "property": "relaxed structure and formation energy", "method": {"name": "r²SCAN+rVV10", "program": "dft"}, "notes": ["The values with spin–orbit coupling rest on a further run, with no atom moved. All the others leave it out. In our tests on four compounds of Pb, formation energies lay 0.12 eV per atom below measured enthalpies on average without the coupling, and 0.03 below with it.", "The hull is built from a list of measured and predicted phases of these elements, in the same method. Most of those were relaxed by a learned potential and then loosely by DFT, which in a few left the potential's cell as it was.", "Without spin–orbit coupling, which lowers free atoms of Tl, Pb, Bi and Po, the cohesive energy is too high.", "A label such as Se1 counts that element's sites, in the structure's order.", "The formation energy is relative to bcc Cs, fcc Pb and trigonal Se.", "Our list of phases has no other structure of this formula, so none was compared.", "Without spin–orbit coupling, the gap in r²SCAN+rVV10 of a compound of Pb, Bi or Po can be far wider than the real one, as it is in PbTe and Bi₂Te₃.", "With spin–orbit coupling a gap in r²SCAN+rVV10 is usually too narrow, so it needn't be nearer the real one than the gap without."], "structure": {"cell": {"a": 13.616, "b": 9.773, "c": 7.951, "beta": 105.76}, "sites": [["Cs", "8f", 0.0946, 0.1967, 0.0418], ["Pb", "8f", 0.1723, 0.4242, 0.545], ["Se", "4e", 0, 0.483, 0.25], ["Se", "8f", 0.1735, 0.1513, 0.6449]], "relaxed_in": "r²SCAN+rVV10", "before_relaxation": {"source": "a calculated one from the Open Quantum Materials Database", "space_group": "C2/c", "cell": {"a": 13.901, "b": 9.737, "c": 8.037, "beta": 105.67}, "sites": [["Cs", "8f", 0.0853, 0.1955, 0.0323], ["Pb", "8f", 0.172, 0.4222, 0.5523], ["Se", "4e", 0, 0.485, 0.25], ["Se", "8f", 0.1863, 0.1415, 0.6665]]}}, "values": {"formation_energy_eV_per_atom": -0.983, "energy_above_hull_meV_per_atom": 1, "cohesive_energy_eV_per_atom": 3.25, "band_gap_eV": 1.26, "gap_is_direct": false, "least_direct_gap_eV": 1.42, "density_g_per_cm3": 5.98, "volume_Å3_per_atom": 36.36, "magnetic_order": "none", "formation_energy_with_spin_orbit_eV_per_atom": -0.94, "band_gap_with_spin_orbit_eV": 1.07, "least_direct_gap_with_spin_orbit_eV": 1.18, "dimensions_of_bonding": 3, "is_polar": false, "nearest_neighbours_Å": {"Pb–Se": 2.78, "Cs–Se": 3.58}, "neighbours": {"Cs": "6 Se at 3.58 to 3.90 Å and 1 Pb at 3.85 Å [1 more Se at 4.64 Å]", "Pb": "5 Se at 2.78 to 3.55 Å", "Se1": "4 Pb (2 at 2.89 and 2 at 3.33 Å, the nearest two 157° apart) and 4 Cs (2 at 3.66 and 2 at 3.90 Å)", "Se2": "3 Pb (1 at 2.78, 1 at 2.99 and 1 at 3.55 Å, the nearest two 92° apart) and 4 Cs at 3.58 to 3.76 Å"}, "lowest_mixture_of_other_formulas": [{"formula": "Cs2PbSe2", "space_group": "C2/m", "share_of_atoms": 0.714, "formation_energy_eV_per_atom": -1.11, "structure_is_from": "our own calculations"}, {"formula": "PbSe", "space_group": "Fm-3m", "share_of_atoms": 0.286, "formation_energy_eV_per_atom": -0.669, "structure_is_from": "the Materials Project"}], "energy_above_that_mixture_meV_per_atom": 1}, "notes_on_the_results": {"notes": ["DFT reaches this structure both by itself and after a learned potential has taken the relaxation's first steps. No distortion of lower symmetry was looked for, except any that an order of spins or orbitals brings, so the crystal may be unstable against one.", "Through its 5 Se, Pb shares edges with 4 Pb, and corners with 4 Pb (Pb–Se–Pb 139 to 157°). That count leaves out Cs.", "No moments survive from a start with parallel spins.", "The band gap is indirect, from Γ to a point near k = (0.59, 0.28, −0.09). The least direct gap lies at a point near k = (0.42, 0.26, −0.05). Here k is in the reciprocal axes of the conventional cell."], "on_the_method": {"known_error": "On compounds with a large volume per atom in our tests, it missed measured formation enthalpies by 0.06 eV per atom and volumes by 1.7% on average. Its competing phases and elements may have used any of our builds. Put on one zero, their energies agreed within 0.13 meV per atom in nine of ten, but about one magnetic run in fifty ended in another state."}}, "run_times": {"relaxation_and_ground_state": ["The learned potential PET-MAD, first guess at the structure, which DFT may not use (14 atoms): 18 s on 4 vCPUs (AMD EPYC).", "r²SCAN+rVV10 single point, 3 runs (14 atoms): from 19 s to 45 s (both of those: 24 k-points, spin-polarised) on 4 vCPUs (Intel Xeon), summing to 84 s.", "r²SCAN+rVV10 relaxation, 3 runs (14 atoms): from 16 s (12 k-points, 7 steps) to 62 s (24 k-points, 10 steps) on 4 vCPUs, summing to 1.7 min.", "r²SCAN+rVV10 single point with band energies, 3 runs (14 atoms, 24 k-points): from 39 s (bands at 29 k-points) to 2.3 min (bands at 64 k-points) on 4 vCPUs, summing to 3.9 min.", "r²SCAN+rVV10+SOC single point with band energies (14 atoms, 12 k-points, bands at 12 k-points): 47 s on 4 vCPUs (Intel Xeon Platinum 8488C).", "r²SCAN+rVV10+SOC single point with band energies (14 atoms, 12 k-points, with a search for the band edges over many further k-points): 4 s on one H100 GPU.", "Together these used 32 vCPU-minutes and 4 s of an H100."]}}